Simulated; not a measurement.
{"step": "H in the O vacancy + H on a nearby anion → the vacancy + H₂, in a cell of charge +2", "site": "a vacancy of O", "place": "6.1 Å into the amorphous La₂O₃ from interface 1, amorphous La₂O₃ under amorphous SiO₂", "stack": "amorphous La₂O₃ on amorphous SiO₂", "series": ["the reactions of one O vacancy (at O158, a vacancy of O) in a stack of amorphous La₂O₃ on amorphous SiO₂, by the reagent", "the step H in the O vacancy + H on a nearby anion → the vacancy + H₂, in a cell of charge +2, at the O vacancy of amorphous La₂O₃ in a stack of amorphous La₂O₃ on amorphous SiO₂, by its depth at interface 1, amorphous La₂O₃ under amorphous SiO₂"], "model": "The clean cell has 195 atoms and is 11.0 × 11.0 Å in the plane. It repeats 13 Å of amorphous La₂O₃ and 13 Å of amorphous SiO₂, with no vacuum. The periodic stack has 13 Å of amorphous La₂O₃ and 13 Å of amorphous SiO₂, with two abrupt interfaces and no hydrogen. Both glasses were melted and quenched together, with walls to keep their cations from mixing, on the learned potential NEP89, and then annealed on the learned potential PET-MAD, while a restraint kept the layers from polarising along the normal. This one was chosen from 8 that r²SCAN relaxed, by their energies, gaps, built-in fields and odd coordinations. r²SCAN aged it by keeping whichever of 280 local disturbances lowered it, and relaxed its atoms and its period at a fixed area. It is one model of many possible local structures.", "method": "Plane-wave PAW DFT in our DFT code, with waves that fade out about a cutoff of 510 eV and end at 561, the one k-point (¼, ¼, ¼) and 0.01 eV of Gaussian smearing. A model of springs sketched routes for this step, with its possible partners and the sides from which they meet. A learned potential followed those, and proposed 4 routes. The meta-GGA r²SCAN took a single point at each one's top, and relaxed the ends of each, with all atoms free in a fixed lattice. It ran a climbing-image nudged elastic band of five inner images on 2 of them, and the one with about the lowest top is given, with a preference for the named bonds and for low ends. The screened hybrid HSE06 then relaxed that route's ends and band again. The values in the double range-separated hybrid HISS are single points on HSE06's structures. A charge's periodic images are removed by this study's own solution of Komsa and Pasquarello's model for layered dielectrics. A band edge is the bulk's in the same functional, lined up by the potential in its layer. Every functional's start, top and end were solved with a search for lower electronic states. This is one step at one site of one model, and another mechanism can be lower. The energies have no vibrations, tunnelling or temperature.", "known_errors": "Against 10 measured activation energies of H₂'s reaction with dangling bonds and of the H's loss, with zero-point terms, HSE06 was 0.35 eV off on average (16% of their size). That missed our marks, but beat predicting no change between like cases. The others' mean misses were: HISS 0.36 eV (17%), r²SCAN 0.39 eV (18%). At the Si and Ge of a channel, its barriers counted from H₂ in the gas were on average 0.33 eV too low (21%), and its energies to free an H atom 0.48 eV too high (18%). Some of the measured barriers count from H₂ dissolved in the oxide, which could move that first error by 0.1 eV (6%) either way. Those are all in Si, SiGe, SiC or SiO₂, and no other material's, passivant's or step's energy was checked. In 162 cases drawn at random, a wider search from another seed found a top over 0.1 eV lower in r²SCAN for 11, by up to 1.05 eV (65% of its barrier). In 124 cases, VASP's r²SCAN barrier on the same structures differed by 0.01 eV on average (0.9%).", "notes": ["In HSE06 and r²SCAN the end lies under 0.03 eV below the top, and so is hardly a minimum.", "The two paths differ in whether La6–O176, La20–O126 and La31–H197 change, so some of the functionals' spread may come from that."], "conventions": "The reaction energy is the end's less the start's. Each is this route's own local minimum, with the reactants or the products side by side, and their lowest form can lie well under it. Atoms keep their numbers in the clean stack, but for added ones and the site's own H, which follow those, and z runs across the layers. Each near atom is given in one periodic image, so a bond may cross the cell's edge. An IAO charge is an atom's charge in our DFT code's intrinsic atomic orbitals. This thin cell's gap is wider than the bulk's, so it can hold a carrier on atoms that it would leave in a thick layer.", "bonds_in_HSE06": {"broken": ["La6–O137", "La20–H196", "La35–H196", "O126–H197"], "formed": ["La6–O176", "La18–O137", "La20–O126", "H196–H197"]}, "barrier_eV": {"HSE06": 1.2, "HISS": 1.36, "r²SCAN": 1.09}, "reverse_barrier_eV": {"HSE06": 0.02, "HISS": 0.02, "r²SCAN": 0.01}, "reaction_energy_eV": {"HSE06": 1.18, "HISS": 1.33, "r²SCAN": 1.08}, "agreement_of_the_functionals": {"spread_of_the_barrier": "0.27 eV, or 22% of HSE06's barrier", "all_give_the_reaction_energy_one_sign": true}, "paths": {"HSE06": {"distance_along_it_angstrom": [0.0, 0.64, 1.2, 1.94, 2.55, 2.93, 3.49], "uncorrected_energy_eV": [0.0, 0.01, 0.14, 0.59, 1.27, 1.26, 1.24], "lengths_angstrom": {"La6–O137": [2.74, 3.16, 3.34, 3.38, 3.39, 3.4, 3.41], "La6–O176": [3.28, 3.0, 2.87, 2.85, 2.85, 2.84, 2.83], "La18–O137": [3.44, 3.26, 3.14, 3.06, 3.01, 2.98, 2.94], "La18–H196": [2.97, 3.03, 3.0, 2.96, 2.95, 2.87, 2.83], "La20–O126": [2.79, 2.8, 2.89, 2.79, 2.76, 2.62, 2.45], "La20–H196": [2.7, 2.74, 2.83, 2.88, 2.94, 3.09, 3.32], "La35–H196": [2.5, 2.5, 2.54, 2.75, 2.89, 2.87, 2.94], "O126–H197": [0.97, 0.97, 0.97, 1.02, 1.71, 1.98, 2.26], "H196–H197": [2.47, 2.39, 2.01, 1.35, 0.81, 0.78, 0.76]}}, "r²SCAN": {"distance_along_it_angstrom": [0.0, 0.24, 0.88, 1.33, 1.74, 2.27, 2.93], "uncorrected_energy_eV": [0.0, 0.01, 0.14, 0.33, 0.75, 1.13, 1.11], "lengths_angstrom": {"La6–O137": [2.87, 2.97, 3.12, 3.14, 3.15, 3.19, 3.22], "La18–O137": [3.38, 3.34, 3.22, 3.19, 3.14, 3.09, 3.03], "La18–H196": [2.98, 3.0, 2.97, 2.93, 2.93, 2.9, 2.8], "La20–H196": [2.72, 2.73, 2.83, 2.9, 2.88, 2.96, 3.33], "La31–H197": [3.01, 2.99, 2.74, 2.55, 2.45, 2.53, 2.7], "La35–H196": [2.51, 2.5, 2.56, 2.65, 2.85, 2.9, 2.93], "O126–H197": [0.98, 0.98, 0.97, 0.99, 1.12, 1.74, 2.19], "H196–H197": [2.47, 2.43, 1.99, 1.62, 1.18, 0.81, 0.77]}}}, "hydrogen's_vibrations_in_r²SCAN": {"moving_atoms_with_all_others_held": ["H196", "H197"], "harmonic_modes_per_cm": {"start": [551, 557, 642, 896, 977, 3345], "top": [148, 372, 506, 983, 1219, 3202], "end": [238, 347, 449, 773, 822, 3925]}, "note": "The top's unstable mode needs atoms that are held here, so it isn't among these, and the top's zero-point term keeps a mode too many.", "zero_point_energy_to_add_eV": {"barrier": {"H": -0.033, "D": -0.024}, "reverse_barrier": {"H": -0.008, "D": -0.005}, "reaction_energy": {"H": -0.026, "D": -0.018}}}, "rates": {"about": "Estimates as (kT/h) exp(−barrier/kT), with any zero-point term above, and with no entropy or tunnelling. They are for atoms that already lie as at that end, so the supply of a reactant isn't in them. A barrier under 0.15 eV has none, nor has a path with no top between its ends, or an end that is held or that lies over a dip. The isotope ratio is from the harmonic partition functions of the modes above. An error of 0.1 eV is a factor of 18 at 125 °C, and of 6 at 400 °C.", "forward at 125 °C": {"log10_per_second": {"HSE06": -1.9, "HISS": -3.9, "r²SCAN": -0.5}, "spread_in_decades": 3.4, "rate_over_that_with_D_for_every_moving_H": 1.1}, "forward at 400 °C": {"log10_per_second": {"HSE06": 4.4, "HISS": 3.2, "r²SCAN": 5.2}, "spread_in_decades": 2.0, "rate_over_that_with_D_for_every_moving_H": 1.0}}, "electrons_in_HSE06": {"gap of amorphous La₂O₃, eV": 4.72, "start": {"iao_charges": {"H196": -0.36, "H197": 0.36, "La18": 1.17, "La35": 1.05, "La20": 1.22, "La31": 1.2, "O126": -0.77}, "localised orbitals over the valence edge of amorphous La₂O₃": [{"eV": -0.27, "spin": "both", "filling": 1.0, "largest_shares": {"H196": 0.26, "O88": 0.1, "O134": 0.05, "O73": 0.05}}, {"eV": 4.85, "spin": "both", "filling": 0.0, "largest_shares": {"La20": 0.08, "H196": 0.07, "La10": 0.05, "La35": 0.05}}]}, "top": {"iao_charges": {"H196": -0.12, "H197": 0.13, "La18": 1.16, "La35": 1.07, "La20": 1.24, "La31": 1.14, "O126": -0.77}, "localised orbitals over the valence edge of amorphous La₂O₃": [{"eV": 4.7, "spin": "both", "filling": 0.0, "largest_shares": {"La20": 0.1, "H196": 0.09, "La35": 0.09, "O178": 0.06}}]}, "end": {"iao_charges": {"H196": -0.02, "H197": 0.09, "La18": 1.14, "La35": 1.06, "La20": 1.24, "La31": 1.14, "O126": -0.75}, "localised orbitals over the valence edge of amorphous La₂O₃": [{"eV": 4.57, "spin": "both", "filling": 0.0, "largest_shares": {"La20": 0.15, "La35": 0.13, "H196": 0.13, "O178": 0.07}}]}}, "ends_in_HSE06": {"start": [{"atom": "H196", "bonds_angstrom": {"La35": 2.499, "La20": 2.705, "La31": 2.787}, "bond_angles_degrees": [108.1, 112.3, 115.2]}, {"atom": "H197", "bonds_angstrom": {"O126": 0.974, "La20": 2.689}, "bond_angles_degrees": [85.5]}, {"atom": "La18", "bonds_angstrom": {"O134": 2.393, "O195": 2.455, "O88": 2.47, "O58": 2.554, "O71": 2.592, "O55": 2.798}}, {"atom": "La35", "bonds_angstrom": {"O87": 2.291, "O79": 2.306, "O139": 2.39, "H196": 2.499, "O71": 2.539, "O47": 2.592}}, {"atom": "La20", "bonds_angstrom": {"O146": 2.365, "O89": 2.41, "O88": 2.541, "O178": 2.565, "H197": 2.689, "O73": 2.691, "H196": 2.705}}, {"atom": "La31", "bonds_angstrom": {"O142": 2.356, "O70": 2.374, "O85": 2.407, "O45": 2.585, "O126": 2.603, "H196": 2.787}}, {"atom": "O126", "bonds_angstrom": {"H197": 0.974, "La1": 2.417, "La31": 2.603}, "bond_angles_degrees": [97.0, 104.3, 120.8]}], "end": [{"atom": "H196", "bonds_angstrom": {"H197": 0.765}}, {"atom": "H197", "bonds_angstrom": {"H196": 0.765, "La31": 2.73}, "bond_angles_degrees": [91.3]}, {"atom": "La18", "bonds_angstrom": {"O195": 2.346, "O134": 2.371, "O88": 2.553, "O58": 2.601, "O71": 2.66, "O55": 2.712, "O137": 2.942}}, {"atom": "La35", "bonds_angstrom": {"O87": 2.275, "O79": 2.295, "O139": 2.307, "O71": 2.484, "O47": 2.53}}, {"atom": "La20", "bonds_angstrom": {"O146": 2.305, "O89": 2.376, "O126": 2.451, "O88": 2.461, "O178": 3.034, "O73": 3.121}}, {"atom": "La31", "bonds_angstrom": {"O70": 2.289, "O142": 2.373, "O126": 2.435, "O45": 2.485, "O85": 2.52, "H197": 2.73}}, {"atom": "O126", "bonds_angstrom": {"La1": 2.301, "La31": 2.435, "La20": 2.451}, "bond_angles_degrees": [98.3, 122.0, 137.0]}]}, "near_atoms_in_HSE06_angstrom": {"start": {"H197": [0.69, 0.76, 0.95], "H196": [-0.55, -0.18, -0.97], "O126": [-0.02, 0.72, 1.61], "La31": [-1.02, -1.67, 1.34], "O88": [1.55, 1.95, -0.38], "La20": [-0.95, 2.43, -0.38], "O134": [2.87, -0.4, 0.21], "La18": [2.2, 0.21, -2.01], "O89": [-2.85, 1.52, 0.79], "O85": [0.28, -3.42, 0.3], "La35": [-1.85, -1.03, -2.93], "O71": [0.53, -0.71, -3.76], "La1": [0.5, 0.54, 3.97], "O70": [0.18, -1.72, 3.39], "La12": [3.4, 1.56, 1.42], "O178": [-2.99, 2.41, -1.93], "O142": [-2.95, -3.0, 1.07], "O45": [-2.65, -1.01, 3.23], "O79": [-2.25, -3.18, -2.2], "O47": [-4.12, -0.83, -1.71], "O167": [2.57, 1.54, 3.65], "O58": [1.9, 2.16, -3.62], "O73": [0.33, 4.12, -2.04], "O146": [-0.85, 4.63, 0.48], "O55": [3.66, -2.17, -2.26], "O64": [-1.11, 2.18, 4.52], "O195": [4.44, 1.14, -2.44], "O87": [-3.15, 0.12, -4.41], "La29": [1.28, 0.77, -5.42], "O139": [-1.74, -2.39, -4.9], "O137": [3.53, 0.03, -5.17], "La16": [5.22, -0.8, -3.56], "La6": [4.46, -1.86, -6.93], "O176": [5.22, -5.05, -6.89]}, "top, those over 0.1 Å from the start": {"H197": [0.0, 0.0, 0.0], "H196": [-0.11, -0.31, -0.74], "O126": [-0.21, 0.52, 1.62], "La31": [-1.04, -1.73, 1.51], "O88": [1.62, 2.0, -0.45], "La20": [-0.86, 2.47, -0.22], "O134": [3.09, -0.36, 0.07], "La18": [2.45, 0.29, -2.09], "O89": [-2.85, 1.63, 0.8], "O71": [0.53, -0.61, -3.64], "La1": [0.44, 0.55, 3.82], "O70": [0.14, -1.79, 3.48], "O45": [-2.7, -1.08, 3.29], "O58": [1.92, 2.32, -3.6], "O73": [0.36, 4.23, -2.0], "O55": [3.82, -2.15, -2.34], "O195": [4.61, 1.24, -2.45], "La29": [1.28, 0.86, -5.34], "O139": [-1.69, -2.29, -4.88], "O137": [3.49, 0.25, -4.91], "La16": [5.36, -0.72, -3.65], "La6": [4.61, -2.11, -7.07], "O176": [5.21, -4.89, -6.88]}, "end, those over 0.1 Å from the start": {"H197": [0.35, -0.24, -0.32], "H196": [0.15, -0.73, -0.87], "O126": [-0.23, 0.62, 1.69], "La31": [-1.06, -1.66, 1.53], "La20": [-0.79, 2.33, 0.02], "O134": [3.14, -0.36, 0.07], "La18": [2.5, 0.25, -2.12], "O89": [-2.85, 1.42, 0.8], "O71": [0.5, -0.61, -3.65], "O70": [0.13, -1.76, 3.48], "O45": [-2.71, -1.09, 3.3], "O58": [1.91, 2.32, -3.6], "O73": [0.46, 4.33, -2.02], "O146": [-0.76, 4.55, 0.64], "O55": [3.78, -2.12, -2.35], "O195": [4.6, 1.23, -2.46], "La29": [1.26, 0.87, -5.34], "O137": [3.47, 0.24, -4.9], "La16": [5.37, -0.73, -3.69], "La6": [4.6, -2.11, -7.08], "O176": [5.2, -4.88, -6.91]}}, "other_routes_in_r²SCAN": ["Its top lies 0.12 eV over the given one's."], "run_times": ["r²SCAN relaxation in our DFT code (195 atoms): 94 s on 16 vCPUs (AMD EPYC).", "r²SCAN single point with a search for lower states in our DFT code, 4 runs (195 to 196 atoms): 114 to 187 s each on 16 vCPUs (AMD EPYC, Intel Xeon).", "sketches of the reaction's routes from a model of springs: 4 s on 2 vCPUs (AMD EPYC).", "searches for saddles and their ends with a learned potential, and not DFT (196 atoms): 81 s on one shared H100.", "r²SCAN single point in our DFT code, 4 runs (196 atoms): 40 to 88 s each on 16 vCPUs (AMD EPYC, Intel Xeon).", "r²SCAN relaxation of a reaction's end in our DFT code, 8 runs (196 atoms): 144 to 731 s each on 16 vCPUs (AMD EPYC, AMD EPYC 9755, Intel Xeon, Intel Xeon 6975P-C).", "r²SCAN elastic band in our DFT code, 2 runs (196 atoms): 1,563 to 1,734 s each on 16 vCPUs (AMD EPYC 9755, Intel Xeon).", "HSE06 relaxation in our DFT code (195 atoms): 438 s on 16 vCPUs (AMD EPYC).", "HSE06 single point with a search for lower states in our DFT code (195 atoms): 28 s on one H200.", "HSE06 relaxation of a reaction's end in our DFT code, 2 runs (196 atoms): 423 to 427 s each on 16 vCPUs (AMD EPYC).", "HSE06 elastic band in our DFT code (196 atoms): 2,084 s on 32 vCPUs (AMD EPYC).", "HSE06 single point with a search for lower states in our DFT code, 3 runs (196 atoms): 514 to 1,842 s each on 32 vCPUs (AMD EPYC, Intel Xeon).", "HISS single point with a search for lower states in our DFT code, 3 runs (196 atoms): 482 to 540 s each on 32 vCPUs (AMD EPYC, Intel Xeon).", "HISS single point with a search for lower states in our DFT code (195 atoms): 43 s on one H200.", "r²SCAN displacements of hydrogen in our DFT code, 3 runs (196 atoms): 292 to 375 s each on 16 vCPUs (AMD EPYC)."]}